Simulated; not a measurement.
{"formula": "CaAl", "space_group": "Cmcm", "property": "electric field gradients and quadrupole couplings", "method": {"name": "r²SCAN", "program": "dft", "known_error": "In our tests on 74 crystals, 83 quadrupole couplings of various elements lay typically 10% from the measured ones, and within 25% four times in five, though small ones can be far off."}, "notes": ["The gradients are for atoms at rest. Vzz is the tensor's principal value of largest size. A coupling is the size of eQVzz/h, for the isotope's tabulated quadrupole moment Q (Stone, IAEA, INDC(NDS)-0833, 2021). A site's number counts its element's sites in the structure's order."], "caution": "Some of these results are doubtful; see the notes after them.", "structure": {"cell": {"a": 9.465, "b": 7.696, "c": 5.66}, "sites": [["Ca", "8g", 0.1813, 0.3472, 0.25], ["Al", "4a", 0, 0, 0], ["Al", "4c", 0, 0.701, 0.25]], "relaxed_in": "r²SCAN", "starting_structure": "a calculated one from the Alexandria database"}, "values": {"sites": {"Ca": {"Vzz_1e21_V_per_m2": -1.53, "asymmetry": 0.31, "isotope": "43Ca", "quadrupole_coupling_size_MHz": 1.51, "highest_NQR_line_MHz": 0.319}, "Al1": {"Vzz_1e21_V_per_m2": -1.42, "asymmetry": 0.35, "Vzz_axis": "at 16° to its shortest bond (to Al)", "isotope": "27Al", "quadrupole_coupling_size_MHz": 5.02, "highest_NQR_line_MHz": 1.47}, "Al2": {"Vzz_1e21_V_per_m2": -1.64, "asymmetry": 0.23, "Vzz_axis": "along a", "isotope": "27Al", "quadrupole_coupling_size_MHz": 5.82, "highest_NQR_line_MHz": 1.73}}}, "ground_state": {"method": "r²SCAN", "program": "dft", "energy_above_hull_meV_per_atom": 25, "magnetic_order": "none"}, "notes_on_the_results": {"notes": ["By Löwdin's projections, Al1's p orbital along the axis of Vzz holds 0.80 electrons, and the two across it 0.81 each on average; Al2's p orbital along the axis of Vzz holds 1.04 electrons, and the two across it 0.81 each on average. These counts move charge from anions to cations, so they compare only between sites with like neighbours, and to about 0.03 electron. In our tests such counts followed large changes of a gradient, but not always those of about 10%.", "At Ca, a coarser mesh of k-points may change the gradient by up to a quarter, or by 0.04 × 10²¹ V/m² where it is small.", "The remaining notes are on the crystal's structure and ground state.", "Another structure of this formula, one built by analogy with a form of EuAl, in space group Pmmn, lies 25 meV per atom below the crystal."]}, "run_times": {"this_property": ["r²SCAN single point with electric field gradients, 2 runs (8 atoms): 5 s (972 k-points) and 19 s (1,936 k-points) on 16 vCPUs.", "r²SCAN single point (8 atoms, 448 k-points): 21 s on 4 vCPUs (Intel Xeon).", "Together these used 7.8 vCPU-minutes."]}}